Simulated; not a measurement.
{"formula": "Ce2UN4", "space_group": "Pbam", "property": "magnetic ground state among collinear orders", "method": {"name": "r²SCAN", "program": "dft", "known_error": "On compounds of Ce, Yb and the actinides in our tests, it told rightly whether a magnet has a net moment or is an antiferromagnet in 29 of 41, and gave moments to 30 of 43 that have no magnetic order. Its competing phases and elements may have used any of our builds. Put on one zero, their energies agreed within 0.13 meV per atom in nine of ten, but about one magnetic run in fifty ended in another state."}, "notes": ["The moments are spins alone, and a site's is that within a sphere whose radius is about 0.4 of its atom's shortest bond.", "A label such as N1 counts that element's sites, in the structure's order.", "The values with spin–orbit coupling rest on a further run, with no atom moved and the spins started along c. All the others leave it out. A small change in Ce's spin doesn't show that the coupling matters little.", "The polarisation is averaged over about 0.1 eV.", "r²SCAN leaves the 4f electron of trivalent Ce at the Fermi level, which can make an insulator a metal. A partly filled 4f shell has several states in r²SCAN, and a calculation can end in one that is up to 0.1 eV per atom above the lowest.", "A partly filled 5f shell has several states in r²SCAN, and a calculation can end in one that is up to 0.1 eV per atom above the lowest, with another gap and another ranking of the magnetic orders. In our tests, r²SCAN's volumes for metals with moments on uranium ran from 4% too small to 7% too large. In our tests against measurement, r²SCAN bound U₂N₃ too strongly, by 0.12 to 0.15 eV per atom, though it had UN's formation energy right.", "The moments on uranium are the spins alone, without the orbital moment, which opposes the spin and is usually as large or larger. The real moments on uranium, and their order, may be quite different, and in many such metals they vanish.", "r²SCAN can give a metal moments that are too large, or that the real one lacks, and can choose the wrong order.", "The moment on Ce is the spin alone, without the orbital moment, which opposes the spin and is usually larger."], "caution": "Some of these results are doubtful; see the notes after them.", "values": {"magnetic_order": "ferromagnetic", "kind_of_order_is_decided_in_this_method": true, "net_moment_μB_per_formula_unit": 2.0, "magnetisation_T": 0.22, "site_moments_μB": {"Ce": 0.7, "U": 0.36, "N1": -0.04, "N2": -0.04}, "spin_polarisation_at_fermi_level_percent": 100, "whole_band_gap_of_the_insulating_spin_eV": 1.6, "with_spin_orbit": {"sizes_of_spin_moments_μB": {"Ce": 0.69, "U": 0.3}, "net_spin_moment_μB_per_formula_unit": 1.92}, "without_it_on_the_same_k_points": {"sizes_of_spin_moments_μB": {"Ce": 0.7, "U": 0.37}, "net_spin_moment_μB_per_formula_unit": 2.0}, "list_of_orders": [{"order": "parallel spins", "energy_meV_per_magnetic_atom": 0}, {"order": "parallel spins with the moments on U reversed", "energy_meV_per_magnetic_atom": 8.5}, {"order": "spins opposed in none of the U–U pairs at 3.58 Å, half at 5.89 Å, all at 5.94 Å and none of the Ce–U pairs at 3.64 Å", "energy_meV_per_magnetic_atom": 10.0}, {"order": "spins opposed in all of the U–U pairs at 3.58 Å, none at 5.89 Å, none at 5.94 Å and half of the Ce–U pairs at 3.64 Å (0.3 μB on U)", "energy_meV_per_magnetic_atom": 14.4}]}, "structure": {"cell": {"a": 5.94, "b": 10.166, "c": 3.576}, "sites": [["Ce", "4g", 0.0594, 0.3243, 0], ["U", "2b", 0, 0, 0.5], ["N", "4g", 0.2313, 0.042, 0], ["N", "4h", 0.1485, 0.8123, 0.5]], "relaxed_in": "r²SCAN", "starting_structure": "a calculated one from the Alexandria database"}, "ground_state": {"method": "r²SCAN", "program": "dft", "energy_above_hull_meV_per_atom": 0}, "notes_on_the_results": {"notes": ["By their coarse meshes of k-points, the list's energies can be several meV off.", "This is the lowest state found from 18 collinear starts. The list's distances and energies, per Ce or U atom, are from rougher runs with fewer k-points, on the structure relaxed from parallel spins. With the two compared states relaxed and with the full k-points, the best other state (spins opposed in none of the U–U pairs at 3.58 Å, all at 5.94 Å and none of Ce–U at 3.64 Å) lies 9.2 meV per Ce or U atom higher. The list leaves out further states, from +12.4 up.", "It is a half-metal, with its gap in the minority spin. DFT can miss strong correlation in the 5f bands of uranium, so the real states at the Fermi level may be quite different."]}}